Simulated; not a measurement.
{"formula": "Rb2Sb2Se3S", "space_group": "P1", "property": "point defect", "of": {"defect": "S vacancy"}, "method": {"name": "r²SCAN+rVV10 supercell at one k-point, searched from several starting structures in PBEsol, corrected for its size, and set against HSE06's band edges", "program": "VASP 6.6.1, with our DFT code for the band edges and the permittivity, and pydefect 0.10.1 for the correction", "known_error": "Seven anion vacancies' levels were 0.6 eV from measured ones on average; formation energies were 0.5 eV off for Schottky and Frenkel pairs, nearly all in halides, and a like calculation of neutral oxygen vacancies was 0.8 eV off."}, "notes": ["Charges from +2 to 0 were calculated, in a supercell of 48 atoms whose images lie 12.6 Å apart. There, at one mean-value k-point, away from Γ, VASP relaxed six defect structures with PBEsol, and then, with r²SCAN+rVV10, the best at each charge that the defect held. A relaxation stops, often at its first step in the second functional, once it is predicted to gain under 4 meV more in the first or 8 meV in the second, and that gain is counted. One that runs out of steps may have up to 50 meV left. The size correction (after Kumagai and Oba) uses a static permittivity of 5 to 32 by axis.", "The remaining notes are on the crystal's structure and ground state.", "The gap in r²SCAN+rVV10 is typically 20 to 30% too narrow, by our tests."], "caution": "Some of these results are doubtful; see the notes after them.", "structure": {"cell": {"a": 6.63, "b": 6.794, "c": 7.117, "alpha": 113.72, "beta": 106.92, "gamma": 93.58}, "sites": [["Rb", "1a", 0, 0, 0], ["Rb", "1a", 0.3137, 0.7146, 0.4805], ["Sb", "1a", 0.5668, 0.44, 0.9929], ["Sb", "1a", 0.7319, 0.2567, 0.4662], ["Se", "1a", 0.3674, 0.2346, 0.5242], ["Se", "1a", 0.8017, 0.6285, 0.4579], ["Se", "1a", 0.9313, 0.4637, 0.9297], ["S", "1a", 0.5105, 0.0928, 0.0101]], "relaxed_in": "r²SCAN+rVV10", "starting_structure": "a calculated one from the Open Quantum Materials Database"}, "values": {"stable_charges": null, "transition_levels": null, "formation_energy_with_fermi_level_at_valence_band_top_eV": null, "formation_energy_with_fermi_level_in_mid_gap_eV": null}, "ground_state": {"method": "r²SCAN+rVV10", "program": "our DFT code", "energy_above_hull_meV_per_atom": 21, "magnetic_order": "none"}, "notes_on_the_results": {"notes": ["The band edges are HSE06's, by our DFT code, 2.1 eV apart. Aligned by the mean electrostatic potential, HSE06's valence-band top lies 0.22 eV below r²SCAN+rVV10's, and its conduction-band bottom 0.28 eV above r²SCAN+rVV10's, whose gap is 1.64 eV with the supercell's settings. These values leave out spin–orbit coupling, which narrows the ground state's gap by 0.05 eV. Unless it is said below, a deep level stays put while those edges move, so its depth changes by that edge's shift.", "The defect's levels aren't settled, since at a charge of +2 the whole cell rearranged. Started from the same rearrangement, the perfect supercell gains nothing that matters in PBEsol, so the rearrangement is the defect's own, and reaches too far for this cell.", "The study goes on without counting those runs of the defect, so none of the numbers below is settled. That leaves no calculated state at a charge of +2, though one there may be stable. It may lie far lower, so any formation energy below may be far too high, and any charge beyond those that were calculated is a guess. As the Fermi level rises through the gap, the defect's charge goes from +1 to 0. (+1/0) lies 0.85 eV above the valence-band top and 1.29 eV below the conduction-band bottom.", "At a charge of +1, with one unpaired electron and 55% of the atoms' spin on one Sb, its 2 nearest Sb (at first 2.42 to 2.84 Å away) move by up to 0.2 Å outwards and 0.2 Å inwards. At a charge of 0, its 2 nearest Sb (at first 2.42 to 2.84 Å away) move by up to 0.3 Å inwards.", "Formation energy, not settled: 0.92 eV with the Fermi level in mid-gap (0.07 eV at the valence-band top and 0.92 eV at the conduction-band bottom), under the conditions of growth that favour the defect most, with a chemical potential, counted from the element at 0 K, of −0.75 eV for S, in equilibrium with elemental Sb, solid RbSbS₂ from the Materials Project, solid RbSbSe₂ from the Materials Project and solid Rb₃SbSe₃ from the Materials Project. Under the conditions that favour it least, it costs 0.57 eV more. These energies put the crystal 21 meV per atom above its competing phases of other formulas, which is within the functional's error, so it is taken as level with them, which narrows the chemical potentials' range or fixes them.", "At a charge of +1 the defect can capture an electron from the conduction-band bottom, which frees 1.29 eV. Its luminescence isn't settled, since its levels aren't, so these numbers are only for information. The atoms then move, by 11.2 amu^½ Å in mass-weighted distance, and give 0.51 eV to phonons, so the emission peaks at 0.78 eV. Of that relaxation, 0.16 eV is the correction for the cell's size, mostly for the ions' polarisation beyond it. The motion and its forces are only those within the cell. By the forces that set off that motion, the phonons' mean energy is 15 meV, and so the Huang–Rhys factor is 34. That makes the band 0.21 eV wide at half its height in the cold, and 0.39 eV at 300 K. The two states' parabolas cross 0.30 eV up, which is the classical barrier to capture without light. Any error in HSE06's gap passes into these energies.", "At a charge of +2 at least one starting structure didn't settle, or rearranged the whole cell, and is left out. No run was made at a negative charge, since the search stops where PBEsol shows no level of the defect's own for more electrons, so such a state isn't ruled out.", "These further numbers aren't settled. A state at a charge of +2 isn't counted, since the whole cell rearranged. If it is counted, then by r²SCAN+rVV10's own states, at +2, +1 and 0, (+2/+1) lies 0.62 eV above the valence-band top."]}, "run_times": {"this_property": ["Our DFT code, r²SCAN single point (8 atoms, 36 k-points): 9 s on 4 vCPUs (Intel Xeon).", "Our DFT code, r²SCAN single point (8 atoms, 150 k-points): 10 s on 16 vCPUs (Intel Xeon).", "Our DFT code, r²SCAN single point with band energies (8 atoms, 36 k-points, bands at 155 k-points): 17 s on 16 vCPUs (Intel Xeon).", "Our DFT code, r²SCAN single point with band energies, 4 runs (8 atoms): from 15 s (36 k-points, bands at 15 k-points) to 26 s (36 k-points, bands at 80 k-points) on 4 vCPUs (Intel Xeon), summing to 81 s.", "Our DFT code, HSE06 single point with band energies (8 atoms, 48 k-points, bands at 3 k-points): 3.4 min on 16 vCPUs (Intel Xeon).", "Our DFT code, r²SCAN DFPT Γ-point phonons, permittivity and Born charges with their ground state (8 atoms, 4×4×4 k-mesh, further k-points of its own for the field's response): 54 s on 16 vCPUs (AMD EPYC).", "pydefect, finite-size charge corrections, 6 runs: 2 to 3 s each on 4 vCPUs (AMD EPYC), summing to 13 s.", "Its runs, timed or not, include those on the perfect crystal, and any on an element, but not those behind its hull of competing phases."]}}